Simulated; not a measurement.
{"formula": "HgS", "space_group": "P6_3/m", "property": "Bader charges", "method": {"name": "r²SCAN+rVV10, with Bader's analysis of the density", "program": "our DFT code", "known_error": "In our tests on over 100 crystals, our DFT code's and VASP's mean charges of an element differed by 0.01 e in the median, and by about 0.3 e at most, in perchlorates, where our DFT code's match a calculation with all the electrons."}, "notes": ["A Bader charge is not an oxidation state: in a salt it's usually smaller, and in an alloy it also counts how the atoms share the space.", "Our own script averages the atoms' charges, and gives any maximum of the density on a bond between two like atoms of a non-metal or metalloid to those atoms.", "The values leave out spin–orbit coupling."], "caution": "The crystal's structure or ground state is in some doubt; see the notes after the results.", "values": {"mean_charges_e": {"Hg": 0.58, "S": -0.58}, "mean_basin_volumes_Å3": {"Hg": 27.1, "S": 27.8}}, "structure": {"cell": {"a": 10.221, "c": 4.07}, "sites": [["Hg", "6h", 0.0651, 0.3706, 0.25], ["S", "6h", 0.0975, 0.6749, 0.25]], "relaxed_in": "r²SCAN+rVV10", "starting_structure": "a calculated one from the Alexandria database"}, "ground_state": {"method": "r²SCAN+rVV10", "program": "our DFT code", "energy_above_hull_meV_per_atom": 139, "magnetic_order": "none"}, "notes_on_the_results": {"notes": ["The basins leave out 10% of the cell, where the density is under 0.001 electrons per bohr³.", "The remaining notes are on the crystal's structure and ground state.", "The crystal lies 139 meV per atom above another structure of this formula, a measured one (COD 9012082) in space group P3_221.", "In r²SCAN+rVV10, a gap as narrow as this crystal's is often half the real one, or less."]}, "run_times": {"this_property": ["Our DFT code, r²SCAN+rVV10 single point with Bader charges (12 atoms, 300 k-points): 15 s on 16 vCPUs (AMD EPYC)."]}}